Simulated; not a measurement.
{"material": "amorphous Ti₀.₉Mg₀.₁O₁.₉ on GaN", "family": "amorphous insulators on GaN and silicon carbide", "design": {"channel": "GaN", "host": "Ti", "guest": "Mg", "share": 0.1, "nitrogen": 0}, "what": "one cell of amorphous Ti₀.₉Mg₀.₁O₁.₉", "formula": "Mg4Ti33O70", "method": "Quenched from the melt with the learned potential PET-MAD, which also gave the vibrations, and relaxed with its cell in r²SCAN (our DFT code). The gap with vibrations is from one snapshot, so its difference from the gap at rest is noisy. A gap is at Γ. It passes over one filled level for every 20 anions, and up to as many empty ones that are spread over fewer than ten atoms. Our DFT code is version 0.2.0, and VASP is version 6.6.1, in our patched build r10. PET-MAD gives forces in two ways, as the gradient of its energy and by a quicker direct prediction, which needn't agree with it. This cell was quenched with the gradient, and the glasses in the method's own check against measurements with the direct forces. The optical permittivity is from r²SCAN in VASP.", "check_against_measurements": {"summary": "Barriers for holes were compared with 18 photoemission values from three groups, mostly of simple oxides on GaN. A change of insulator within one group's values was 0.63 eV off, against 1.03 eV for predicting no change, but among the metal oxides alone it was hardly better than predicting no change. Barriers for electrons failed the same check (1.6 eV off, no better than no change), and oxynitrides, the interface's own dipole and the other properties are unchecked.", "properties": {"barrier for holes": {"bar": "missed, with an error in a change of 0.63 eV, where 0.5 was allowed and predicting no change gives 1.03", "least_change_taken_as_resolved": "0.65 eV"}}, "failed": {"barrier for electrons": "an error in a change of 1.63 eV, against a bar of 0.50 and 1.60 for predicting no change"}}, "known_limit": "Against 12 measured cases on GaN and SiC, ten of this method's conduction edges were within about 0.8 eV, as often high as low. MgO's was about 3 eV too low, and that of an oxide of Al and Ti 1.5 eV too high. So a change in the barrier for electrons between insulators was no better than predicting none.", "caveats": ["By our own rule, a cell is partly crystallised if its cations' strongest Bragg peak is over half a perfect crystal's. Glassy ones have 0.15 to 0.4 of it, and some lie between.", "The hybrid's gaps of these glasses can miss those of real films by about 2 eV either way. Silica's is 9.9 eV against a measured 8.9 (Afanas'ev and Stesmans, 2000), and MgO's barriers on GaN are 2.3 eV for holes and 0.1 for electrons, against a measured 1.2 and 2.8 (Supardan and colleagues, 2019)."], "quench_ps": 14.4, "partly_crystallised": false, "density_g_cm3": 3.315, "optical_permittivity_zz": 4.525, "gap_ev": {"r2scan": 3.346, "hse06": 4.539, "dielectric_dependent_pbe0": 5.028, "dielectric_dependent_pbe0_with_vibrations": 4.766}, "cations": {"Mg": {"anions_around": 5.0, "median_bond_angstrom": 2.022}, "Ti": {"anions_around": 5.303, "median_bond_angstrom": 1.91}}, "largest_force_left_ev_angstrom": 0.037, "structure_from_learned_potential": {"lattice_angstrom": [[11.227, 0.0, 0.0], [0.0, 11.227, 0.0], [0.0, 0.0, 11.227]], "sites_fractional": [["O", 0.5925, 0.6488, 0.4734], ["O", 0.9864, 0.1548, 0.7092], ["O", 0.196, 0.3956, 0.125], ["O", 0.1585, 0.2399, 0.8985], ["O", 0.8614, 0.5521, 0.4574], ["O", 0.2307, 0.641, 0.6982], ["Ti", 0.9917, 0.466, 0.4149], ["Ti", 0.4377, 0.8497, 0.2671], ["Ti", 0.501, 0.6677, 0.0828], ["Ti", 0.4397, 0.943, 0.9676], ["Ti", 0.0487, 0.1808, 0.3427], ["Ti", 0.297, 0.3097, 0.2561], ["Ti", 0.4615, 0.5571, 0.3784], ["O", 0.9773, 0.8352, 0.9306], ["O", 0.8471, 0.5961, 0.0144], ["O", 0.3664, 0.6671, 0.4702], ["Ti", 0.9682, 0.511, 0.0922], ["O", 0.8788, 0.9546, 0.3277], ["O", 0.0694, 0.833, 0.4123], ["Ti", 0.3402, 0.0415, 0.6971], ["O", 0.1269, 0.5349, 0.4737], ["O", 0.0366, 0.0453, 0.9336], ["Ti", 0.8753, 0.98, 0.9409], ["Mg", 0.5967, 0.7326, 0.7957], ["O", 0.0286, 0.1891, 0.1679], ["O", 0.4505, 0.823, 0.8634], ["O", 0.6176, 0.6721, 0.9615], ["O", 0.4599, 0.6785, 0.6931], ["O", 0.6786, 0.9728, 0.2525], ["Ti", 0.9079, 0.1945, 0.5743], ["Ti", 0.6993, 0.5238, 0.9903], ["Ti", 0.2455, 0.556, 0.1424], ["O", 0.6926, 0.4728, 0.8406], ["Ti", 0.1213, 0.2676, 0.0598], ["O", 0.7815, 0.9025, 0.0635], ["O", 0.4023, 0.0874, 0.5528], ["O", 0.263, 0.1867, 0.1375], ["O", 0.4764, 0.6836, 0.2527], ["Ti", 0.1295, 0.896, 0.9531], ["O", 0.4156, 0.3089, 0.8357], ["O", 0.2109, 0.7618, 0.8889], ["O", 0.1014, 0.5883, 0.0363], ["Ti", 0.493, 0.7743, 0.5533], ["Ti", 0.7567, 0.0862, 0.363], ["O", 0.175, 0.6485, 0.2507], ["O", 0.8174, 0.1163, 0.0264], ["O", 0.9796, 0.3637, 0.0295], ["O", 0.6437, 0.2288, 0.8492], ["Mg", 0.861, 0.2534, 0.1355], ["O", 0.4152, 0.0222, 0.244], ["O", 0.2307, 0.4637, 0.8786], ["Mg", 0.8944, 0.6912, 0.8726], ["O", 0.6812, 0.1954, 0.2], ["O", 0.6066, 0.1435, 0.426], ["Ti", 0.1077, 0.7954, 0.2598], ["O", 0.008, 0.5842, 0.8054], ["O", 0.0276, 0.0838, 0.4811], ["O", 0.3555, 0.8725, 0.6359], ["O", 0.3927, 0.4518, 0.4789], ["O", 0.554, 0.0592, 0.014], ["O", 0.5772, 0.423, 0.3288], ["Ti", 0.8183, 0.8435, 0.2178], ["O", 0.7731, 0.7373, 0.7605], ["O", 0.7522, 0.3956, 0.102], ["O", 0.8064, 0.2956, 0.6437], ["O", 0.5057, 0.2917, 0.0687], ["O", 0.241, 0.1739, 0.7039], ["Ti", 0.6851, 0.0566, 0.1091], ["Ti", 0.3289, 0.7638, 0.7525], ["Ti", 0.6082, 0.3582, 0.1768], ["Ti", 0.7526, 0.6715, 0.4316], ["O", 0.2477, 0.4097, 0.6488], ["O", 0.4049, 0.2305, 0.3503], ["Ti", 0.2521, 0.0182, 0.1866], ["Ti", 0.4637, 0.0761, 0.4047], ["O", 0.352, 0.6281, 0.0423], ["Ti", 0.2664, 0.3352, 0.7889], ["O", 0.8699, 0.1925, 0.3223], ["Ti", 0.6782, 0.3424, 0.7322], ["O", 0.4873, 0.8944, 0.4207], ["O", 0.2804, 0.8513, 0.2606], ["O", 0.7352, 0.7176, 0.2775], ["Ti", 0.5079, 0.2094, 0.9221], ["O", 0.9826, 0.3113, 0.4749], ["O", 0.2915, 0.9767, 0.0112], ["Ti", 0.9585, 0.9295, 0.4827], ["O", 0.8075, 0.0638, 0.5223], ["O", 0.4333, 0.0658, 0.8288], ["O", 0.4905, 0.843, 0.0997], ["O", 0.5701, 0.3507, 0.6272], ["O", 0.9725, 0.4749, 0.2517], ["O", 0.3525, 0.4752, 0.2522], ["O", 0.5697, 0.5157, 0.1051], ["Ti", 0.2641, 0.5411, 0.5565], ["O", 0.1645, 0.3002, 0.3435], ["O", 0.7914, 0.973, 0.8087], ["O", 0.9462, 0.897, 0.6404], ["Ti", 0.7852, 0.8674, 0.6722], ["Ti", 0.1485, 0.6001, 0.8576], ["Mg", 0.5177, 0.3189, 0.4669], ["O", 0.1213, 0.9065, 0.1217], ["O", 0.9566, 0.7614, 0.2024], ["O", 0.1629, 0.0613, 0.3074], ["O", 0.1985, 0.9696, 0.7854], ["O", 0.8058, 0.8045, 0.5012], ["O", 0.6119, 0.8478, 0.6379], ["Ti", 0.1109, 0.1132, 0.7961]]}, "structure_after_r2scan": {"lattice_angstrom": [[11.504, 0.147, -0.096], [0.147, 11.194, -0.147], [-0.096, -0.147, 10.882]], "sites_fractional": [["O", 0.5928, 0.648, 0.4684], ["O", 0.9727, 0.1673, 0.7125], ["O", 0.1759, 0.3983, 0.1271], ["O", 0.1537, 0.2503, 0.8977], ["O", 0.859, 0.5519, 0.4638], ["O", 0.2446, 0.6362, 0.6945], ["Ti", 0.9914, 0.4706, 0.4218], ["Ti", 0.4299, 0.8432, 0.2713], ["Ti", 0.5014, 0.665, 0.0748], ["Ti", 0.4394, 0.9438, 0.9782], ["Ti", 0.0548, 0.1878, 0.3573], ["Ti", 0.2935, 0.3115, 0.2622], ["Ti", 0.4588, 0.5542, 0.3719], ["O", 0.986, 0.8427, 0.9253], ["O", 0.858, 0.5892, 0.0126], ["O", 0.3708, 0.6622, 0.4706], ["Ti", 0.9817, 0.5081, 0.0904], ["O", 0.8797, 0.9552, 0.327], ["O", 0.072, 0.8327, 0.4099], ["Ti", 0.3272, 0.0389, 0.6973], ["O", 0.1236, 0.5457, 0.4704], ["O", 0.0382, 0.0585, 0.9407], ["Ti", 0.8826, 0.9863, 0.941], ["Mg", 0.6077, 0.7377, 0.7997], ["O", 0.0182, 0.1986, 0.1888], ["O", 0.4558, 0.8197, 0.8733], ["O", 0.6276, 0.6749, 0.9671], ["O", 0.4728, 0.6748, 0.6963], ["O", 0.6808, 0.9717, 0.2517], ["Ti", 0.8982, 0.1982, 0.565], ["Ti", 0.7082, 0.5253, 0.994], ["Ti", 0.2492, 0.5516, 0.1227], ["O", 0.6985, 0.4711, 0.8401], ["Ti", 0.1129, 0.2634, 0.0645], ["O", 0.7898, 0.9039, 0.0589], ["O", 0.3965, 0.0845, 0.5559], ["O", 0.2513, 0.1871, 0.1413], ["O", 0.4723, 0.677, 0.2487], ["Ti", 0.1333, 0.9041, 0.9458], ["O", 0.4088, 0.3026, 0.8302], ["O", 0.2147, 0.7667, 0.8844], ["O", 0.1015, 0.5937, 0.0243], ["Ti", 0.5006, 0.7718, 0.5563], ["Ti", 0.7531, 0.0805, 0.3755], ["O", 0.1848, 0.6462, 0.2377], ["O", 0.8204, 0.1192, 0.0301], ["O", 0.9725, 0.3576, 0.0281], ["O", 0.6363, 0.2235, 0.8365], ["Mg", 0.8576, 0.2589, 0.1395], ["O", 0.4104, 0.0159, 0.244], ["O", 0.2354, 0.4676, 0.8817], ["Mg", 0.9049, 0.6931, 0.8746], ["O", 0.6885, 0.1975, 0.2052], ["O", 0.6023, 0.1394, 0.4356], ["Ti", 0.1089, 0.7924, 0.2535], ["O", 0.0169, 0.5932, 0.7883], ["O", 0.0255, 0.0803, 0.4902], ["O", 0.357, 0.8678, 0.6425], ["O", 0.3812, 0.4435, 0.4604], ["O", 0.5598, 0.0539, 0.0107], ["O", 0.5753, 0.421, 0.3299], ["Ti", 0.8215, 0.8401, 0.2154], ["O", 0.7791, 0.7437, 0.7664], ["O", 0.7485, 0.3941, 0.1027], ["O", 0.7892, 0.2982, 0.6241], ["O", 0.5066, 0.2837, 0.0657], ["O", 0.2281, 0.1741, 0.6984], ["Ti", 0.6907, 0.0572, 0.1091], ["Ti", 0.3413, 0.7553, 0.7557], ["Ti", 0.607, 0.3577, 0.1726], ["Ti", 0.7498, 0.6689, 0.4273], ["O", 0.2453, 0.4076, 0.6413], ["O", 0.4055, 0.2259, 0.348], ["Ti", 0.2478, 0.0155, 0.1943], ["Ti", 0.4625, 0.0743, 0.4074], ["O", 0.3568, 0.6265, 0.0275], ["Ti", 0.262, 0.3357, 0.7861], ["O", 0.8619, 0.1922, 0.3646], ["Ti", 0.6717, 0.343, 0.7279], ["O", 0.4879, 0.8912, 0.4242], ["O", 0.2761, 0.8509, 0.2684], ["O", 0.7404, 0.7115, 0.2671], ["Ti", 0.5058, 0.2031, 0.9134], ["O", 0.9919, 0.3171, 0.4855], ["O", 0.2905, 0.9754, 0.0153], ["Ti", 0.9614, 0.9288, 0.4851], ["O", 0.8065, 0.0494, 0.5356], ["O", 0.4215, 0.0615, 0.8317], ["O", 0.4911, 0.8399, 0.107], ["O", 0.5593, 0.3674, 0.6282], ["O", 0.9712, 0.4767, 0.2546], ["O", 0.3551, 0.4685, 0.2321], ["O", 0.5707, 0.5128, 0.0976], ["Ti", 0.264, 0.5368, 0.5471], ["O", 0.1691, 0.3069, 0.3555], ["O", 0.7966, 0.9829, 0.8063], ["O", 0.9482, 0.8853, 0.6436], ["Ti", 0.7899, 0.8701, 0.6716], ["Ti", 0.153, 0.6059, 0.8485], ["Mg", 0.5169, 0.317, 0.4639], ["O", 0.1212, 0.9118, 0.1251], ["O", 0.96, 0.76, 0.1956], ["O", 0.1708, 0.0707, 0.3229], ["O", 0.1873, 0.9762, 0.785], ["O", 0.8027, 0.8025, 0.4959], ["O", 0.6146, 0.8461, 0.6416], ["Ti", 0.1009, 0.1239, 0.7935]]}, "run_times": ["r²SCAN and HSE06 on the channel's crystal in our DFT code (4 atoms): 11 s on 16 vCPUs (Intel Xeon).", "melt and quench of the insulator on the channel with PET-MAD, 10 runs (290 atoms): 891 to 1,621 s each on 16 vCPUs (AMD EPYC, Intel Xeon).", "r²SCAN relaxation of the stack in our DFT code, 10 runs (380 atoms): 381 to 941 s each on 16 vCPUs (AMD EPYC, Intel Xeon).", "melt, quench and vibrations of the glass with PET-MAD, on its energy's gradient, 6 runs (107 atoms): 3,519 to 4,189 s each on 4 vCPUs (AMD EPYC).", "r²SCAN relaxation of the glass in our DFT code, 6 runs (107 atoms): 261 to 905 s each on 16 vCPUs (AMD EPYC, Intel Xeon).", "levels of the glass in our DFT code, once with HSE06 and twice with dielectric-dependent PBE0, 6 runs (107 atoms): 332 to 819 s each on 16 vCPUs (AMD EPYC, Intel Xeon)."]}